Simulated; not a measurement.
{"formula": "Sr2RhPt", "space_group": "Amm2", "property": "relaxed structure and formation energy", "method": {"name": "r²SCAN", "program": "our DFT code", "known_error": "On alloys and other crystals with few anions or none in our tests, it missed measured formation enthalpies by 0.05 eV per atom and volumes by 1.5% on average. Its competing phases and elements may have used any of our builds. Put on one zero, their energies agreed within 0.13 meV per atom in nine of ten, but about one magnetic run in fifty ended in another state."}, "notes": ["A learned potential took the relaxation's first steps, and DFT finished it. No distortion of lower symmetry was looked for, except any that an order of spins or orbitals brings, so the crystal may be unstable against one.", "The values with spin–orbit coupling rest on a further run, with no atom moved. All the others leave it out. In our tests on six compounds, our DFT code and VASP differed by 0.01 eV per atom on average in the coupling's effect on the formation energy.", "The hull is built from a list of measured and predicted phases of these elements, in the same method. Most of those were relaxed by a learned potential and then loosely by DFT, which in a few left the potential's cell as it was.", "In our tests the cohesive energies of 22 transition metals missed by 0.4 eV per atom on average, and a compound carries its elements' errors in proportion.", "The states at the Fermi level are averaged over about 0.1 eV.", "A label such as Sr1 counts that element's sites, in the structure's order.", "The formation energy is relative to fcc Sr (ferromagnetic in r²SCAN, unlike the real metal; the moments lower that metal by about 8 meV per Sr atom), fcc Rh and fcc Pt.", "Our list of phases has no other structure of this formula, so none was compared."], "structure": {"cell": {"a": 4.624, "b": 4.6, "c": 10.434}, "sites": [["Sr", "2a", 0, 0, 0], ["Sr", "2b", 0.5, 0, 0.2874], ["Rh", "2a", 0, 0, 0.6853], ["Pt", "2b", 0.5, 0, 0.594]], "relaxed_in": "r²SCAN", "before_relaxation": {"source": "a calculated one from the Alexandria database", "space_group": "Amm2", "cell": {"a": 4.631, "b": 4.591, "c": 10.572}, "sites": [["Sr", "2a", 0, 0, 0], ["Sr", "2b", 0.5, 0, 0.2865], ["Rh", "2a", 0, 0, 0.6892], ["Pt", "2b", 0.5, 0, 0.5907]]}}, "values": {"formation_energy_eV_per_atom": -0.534, "energy_above_hull_meV_per_atom": 76, "cohesive_energy_eV_per_atom": 4.21, "band_gap_eV": 0.0, "states_at_fermi_level_per_eV_per_atom": 0.54, "unenhanced_sommerfeld_coefficient_mJ_per_K2_per_mol_of_atoms": 1.27, "density_g_per_cm3": 7.08, "volume_Å3_per_atom": 27.74, "magnetic_order": "none", "formation_energy_with_spin_orbit_eV_per_atom": -0.514, "band_gap_with_spin_orbit_eV": 0.0, "states_at_fermi_level_with_spin_orbit_per_eV_per_atom": 0.62, "dimensions_of_bonding": 3, "is_polar": true, "nearest_neighbours_Å": {"Rh–Pt": 2.5, "Sr–Rh": 3.0, "Sr–Pt": 3.06}, "neighbours": {"Sr1": "3 Rh (2 at 3.00 and 1 at 3.28 Å), 4 Pt at 3.41 Å and 6 Sr (2 at 3.79 and 4 at 3.94 Å)", "Sr2": "3 Pt (2 at 3.06 and 1 at 3.20 Å), 4 Rh at 3.43 Å and 6 Sr (2 at 3.79 and 4 at 3.94 Å)", "Rh": "2 Pt at 2.50 Å (135° apart) and 7 Sr (2 at 3.00, 1 at 3.28 and 4 at 3.43 Å)", "Pt": "2 Rh at 2.50 Å (135° apart) and 7 Sr (2 at 3.06, 1 at 3.20 and 4 at 3.41 Å)"}, "lowest_mixture_of_other_formulas": [{"formula": "Sr3Pt2", "space_group": "R-3", "share_of_atoms": 0.625, "formation_energy_eV_per_atom": -0.808, "structure_is_from": "the Materials Project"}, {"formula": "SrRh2", "space_group": "Fd-3m", "share_of_atoms": 0.375, "formation_energy_eV_per_atom": -0.278, "structure_is_from": "the Materials Project"}], "energy_above_that_mixture_meV_per_atom": 76}, "notes_on_the_results": {"notes": ["No lower state came from starting with parallel or opposed spins."]}, "run_times": {"relaxation_and_ground_state": ["The learned potential PET-MAD, first guess at the structure, which DFT may not use (4 atoms): 10 s on 4 vCPUs (AMD EPYC).", "Our DFT code, r²SCAN single point, 9 runs: from 7 s (4 atoms, 288 k-points, light settings) to 33 s (8 atoms, 144 k-points, spin-polarised, light settings) on 4 vCPUs (AMD EPYC), summing to 2.5 min.", "Our DFT code, r²SCAN relaxation (4 atoms, 320 k-points, 6 steps): 20 s on 4 vCPUs (AMD EPYC).", "Our DFT code, r²SCAN relaxation (4 atoms, 1,890 k-points, 6 steps): 27 s on 16 vCPUs (AMD EPYC).", "Our DFT code, r²SCAN single point with band energies (4 atoms, 420 k-points, bands at 342 k-points): 20 s on 4 vCPUs (AMD EPYC).", "Our DFT code, r²SCAN single point with density of states (4 atoms, 1,755 k-points): 15 s on 16 vCPUs (AMD EPYC).", "Our DFT code, r²SCAN+SOC single point with density of states (4 atoms, 1,755 k-points): 26 s on 16 vCPUs (AMD EPYC).", "Together these used 32 vCPU-minutes."]}}